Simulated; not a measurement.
{"material": "amorphous SiO₂/largely crystalline HfO₂ with an oxide layer of 75% Ca and 25% P", "family": "dipole layers between amorphous silica and largely crystalline hafnia", "design": {"dopant": "P", "codopant": "Ca", "share": 75}, "added_cations_1e14_per_cm2": {"Ca": 5.44, "P": 1.81}, "method": "Learned potentials made this structure. NEP89 quenched the two films, and PET-MAD relaxed them, and then, with every mass set to 25 u, melted the middle of the stack at 5000 K, held it at 3200 K for 4.5 ps, cooled it to 1400 K in 9 ps and then to 100 K, and relaxed it. r²SCAN at 500 eV (PAW, Γ point, dipole correction) then relaxed it for up to 12 steps, towards 0.12 eV/Å. Atoms tagged 0 stayed where the potentials put them, and those tagged 2 moved as one body. The undoped stacks' and crystalline oxides' values were calculated beforehand in the DFT code, with the same PAW files. A threshold shift is the vacuum step of a blank, which is the same stack with a layer of HfO₂, less this stack's. In trials with P alone, no chain of bonds joined the silica to the hafnia in 3 of 16 cells. The shift of such a cell is that of two separate faces with the oxide between them, and not of a bonded gate stack.", "check_against_measurements": "This method missed its check: for six elements, differences between mean shifts were 0.32 V off, where 0.25 was allowed and predicting no change gives 0.44. That supports a large change's direction, and not its size. The other quantities are unchecked. No measured shift was compared for Ca. No measured shift was compared for P.", "limits": "There is no silicon channel, gate metal or fixed charge, and the layer was put at the interface by hand. The potentials have no explicit long-range electrostatics. PET-MAD's energies favour large dipoles more than r²SCAN's do, so it probably exaggerates differences between layers. The slab's free faces can set its gap. The melt's height is fixed by an assumed volume for each oxide, which the added thickness mostly repeats.", "note": "This is one small glass. Its step scatters from glass to glass by 0.6 to 1.2 V, depending on the layer, so only the mean of many is a prediction. A state's shares are as the DFT code divides it among the atoms, and another division would give other shares.", "zero_of_the_shifts": "The blank only adds HfO₂ to HfO₂, which should shift nothing, yet its vacuum step lies 0.26 ± 0.05 V from that of the stack with no layer, for an unknown cause. So the zero of these shifts is unsure by about that much, and those from the blank were mostly more negative than the measured ones.", "threshold_shift_of_all_cells_V": {"mean": -0.69, "standard_error": 0.088, "cells": 128, "mean_from_the_stack_with_no_layer": -0.425}, "r2SCAN": {"vacuum_step_hafnia_less_silica_eV": -0.787, "slab_gap_eV": 4.343, "highest_filled_state_shares": {"O": 0.94, "Si": 0.0, "Hf": 0.04, "Ca": 0.02, "P": 0.0}, "lowest_empty_state_shares": {"O": 0.4, "Si": 0.0, "Hf": 0.6, "Ca": 0.0, "P": 0.0}, "threshold_shift_V": 0.053, "largest_force_left_eV_per_angstrom": 0.298, "dopants": {"Ca": {"effective_coordination_number": 5.08, "oxygen_bond_angstrom": 2.367, "share_of_its_oxygens_on_Si": 0.55, "share_of_its_oxygens_on_Hf": 0.36}, "P": {"effective_coordination_number": 3.97, "oxygen_bond_angstrom": 1.536, "share_of_its_oxygens_on_Si": 0.25, "share_of_its_oxygens_on_Hf": 0.25}}, "Si_O_Si_bridges": 43, "oxygens_on_one_Si": 10, "O_O_bonds": 0}, "structure_from_the_learned_potentials": {"cell_angstrom": [10.5, 10.5, 29.0], "elements": "O O Si O O O O O O O Si O O O Si Si O O Si Si O O Si Si O O Si O Si Si O Si Si Si Si Si O Si Si O Si O Si O O O O O Si O O O O O O Si O O O O O O O Si O O Si O O O O O O Hf Hf Hf O O O Hf O O O O O Hf O O O Hf Hf Hf O O O Hf O O O O O Hf O O O O O O O Hf O O O O Hf O Hf O O Hf Hf O O O Hf O O O O O Hf O Hf Hf Hf Hf O Hf O O O Hf O Hf Ca O O Ca O Ca Ca O P O P Ca O O O O O Ca O", "tags": "1010001011010010111101101000001110001111111110101111000010000010000101112211222121112211111212222121121221212212111112122111222222211112111222211111111111111111111", "positions_angstrom": [[8.356, 8.899, 9.982], [10.096, 2.97, 6.096], [0.954, 9.674, 11.244], [10.276, 7.886, 8.219], [8.275, 9.634, 7.576], [0.673, 5.413, 7.338], [7.914, 3.988, 10.468], [6.567, 9.819, 5.431], [1.287, 6.43, 9.785], [0.69, 0.53, 12.113], [7.968, 6.648, 6.445], [5.377, 6.984, 13.205], [10.433, 0.871, 7.641], [6.603, 4.826, 8.437], [6.792, 6.96, 12.533], [10.237, 1.318, 6.086], [4.805, 3.776, 12.972], [9.612, 1.908, 13.787], [8.619, 1.87, 15.19], [1.288, 5.529, 11.118], [8.426, 7.992, 5.589], [3.614, 0.247, 9.78], [4.1, 3.979, 11.573], [3.906, 7.888, 7.995], [4.84, 9.786, 11.9], [9.047, 0.356, 5.462], [1.273, 0.52, 8.472], [5.052, 3.951, 6.616], [8.095, 9.594, 5.963], [8.754, 8.41, 8.528], [5.185, 4.435, 10.476], [3.874, 9.451, 10.693], [3.338, 1.817, 9.723], [2.573, 0.771, 5.932], [4.541, 2.48, 7.066], [5.128, 10.182, 6.096], [2.428, 9.022, 11.466], [9.749, 1.29, 12.282], [8.647, 9.158, 11.543], [7.932, 6.399, 13.694], [6.659, 4.941, 10.086], [7.477, 8.435, 12.353], [1.16, 6.316, 14.051], [2.748, 4.869, 11.383], [0.975, 6.406, 12.439], [2.347, 10.496, 7.367], [3.62, 2.442, 11.171], [4.578, 6.407, 7.846], [9.451, 3.598, 10.144], [0.062, 4.512, 10.878], [6.938, 6.243, 11.057], [9.632, 2.205, 10.948], [7.896, 7.128, 8.014], [5.435, 1.147, 6.778], [3.135, 2.264, 6.27], [9.962, 4.317, 7.058], [8.538, 0.2, 12.057], [4.354, 2.448, 8.673], [2.32, 7.533, 7.756], [6.473, 6.124, 6.088], [8.878, 5.3, 6.335], [1.109, 0.936, 5.251], [4.166, 8.318, 9.556], [0.96, 6.769, 8.232], [9.624, 3.639, 8.505], [4.681, 8.892, 6.981], [5.628, 5.337, 7.239], [1.814, 1.908, 9.168], [3.78, 10.468, 5.172], [10.218, 8.711, 11.672], [1.813, 7.627, 14.669], [0.867, 9.993, 9.647], [5.776, 5.606, 21.817], [7.031, 2.104, 23.399], [8.537, 3.762, 18.319], [5.997, 2.076, 19.68], [8.499, 5.608, 22.004], [5.777, 2.105, 21.816], [5.739, 0.356, 23.773], [3.349, 7.341, 18.657], [5.737, 7.361, 23.773], [7.452, 9.156, 17.918], [7.385, 2.035, 18.078], [4.658, 5.659, 18.168], [0.484, 3.857, 23.765], [9.616, 7.357, 22.292], [3.035, 0.545, 16.532], [9.859, 7.322, 19.984], [9.02, 0.538, 16.161], [3.509, 0.184, 18.434], [8.664, 0.372, 18.317], [7.033, 9.103, 23.399], [4.67, 0.278, 20.171], [3.252, 2.107, 22.013], [5.78, 9.102, 21.815], [9.614, 3.857, 22.291], [0.485, 0.356, 23.766], [7.192, 0.326, 19.852], [8.501, 9.106, 22.005], [1.858, 3.734, 19.68], [9.232, 8.519, 14.492], [4.363, 7.359, 22.303], [10.001, 2.13, 18.196], [8.181, 7.355, 23.822], [2.926, 3.857, 23.825], [4.654, 7.333, 20.199], [5.738, 3.859, 23.774], [2.592, 3.447, 16.751], [8.178, 3.857, 23.817], [1.776, 9.106, 23.398], [9.826, 3.887, 20.119], [0.484, 7.356, 23.766], [4.701, 9.02, 18.21], [2.178, 8.956, 18.104], [6.053, 5.549, 19.683], [4.667, 3.91, 20.175], [0.645, 2.123, 19.778], [0.527, 5.601, 21.809], [7.177, 7.367, 19.78], [1.777, 5.604, 23.397], [7.033, 5.607, 23.398], [1.885, 7.371, 20.068], [1.879, 0.516, 19.564], [4.438, 2.089, 18.348], [9.614, 0.358, 22.292], [3.249, 9.109, 22.013], [2.925, 0.357, 23.828], [3.25, 5.608, 22.011], [0.524, 2.105, 21.811], [8.18, 0.355, 23.82], [4.365, 0.358, 22.304], [9.877, 0.292, 20.091], [8.551, 7.282, 18.257], [0.735, 9.071, 19.606], [6.112, 9.11, 19.676], [4.366, 3.859, 22.301], [7.156, 3.776, 19.879], [3.402, 4.0, 18.396], [7.444, 5.51, 18.143], [0.526, 9.102, 21.811], [8.497, 2.106, 22.004], [1.778, 2.106, 23.397], [2.924, 7.357, 23.826], [0.703, 5.615, 19.638], [3.709, 8.415, 13.517], [10.122, 6.156, 14.794], [7.159, 1.429, 14.634], [0.54, 4.25, 16.206], [8.9, 3.246, 16.045], [3.727, 3.928, 14.88], [7.144, 9.729, 15.468], [9.955, 5.47, 18.014], [3.538, 0.385, 15.083], [2.388, 10.208, 14.349], [8.844, 7.072, 14.762], [0.687, 9.384, 15.685], [1.818, 4.934, 14.481], [2.135, 5.763, 18.159], [8.193, 7.064, 16.143], [3.895, 1.739, 14.492], [4.809, 9.982, 14.986], [5.544, 1.392, 12.993], [9.989, 9.058, 18.005]]}, "structure_after_r2SCAN": {"cell_angstrom": [10.5, 10.5, 29.0], "elements": "O O Si O O O O O O O Si O O O Si Si O O Si Si O O Si Si O O Si O Si Si O Si Si Si Si Si O Si Si O Si O Si O O O O O Si O O O O O O Si O O O O O O O Si O O Si O O O O O O Hf Hf Hf O O O Hf O O O O O Hf O O O Hf Hf Hf O O O Hf O O O O O Hf O O O O O O O Hf O O O O Hf O Hf O O Hf Hf O O O Hf O O O O O Hf O Hf Hf Hf Hf O Hf O O O Hf O Hf Ca O O Ca O Ca Ca O P O P Ca O O O O O Ca O", "tags": "1010001011010010111101101000001110001111111110101111000010000010000101112211222121112211111212222121121221212212111112122111222222211112111222211111111111111111111", "positions_angstrom": [[8.311, 8.776, 9.992], [10.096, 2.97, 6.096], [0.982, 9.608, 11.193], [10.276, 7.886, 8.219], [8.275, 9.634, 7.576], [0.673, 5.413, 7.338], [8.06, 4.197, 10.501], [6.567, 9.819, 5.431], [1.269, 6.434, 9.787], [0.701, 0.49, 12.007], [7.968, 6.648, 6.445], [5.644, 7.043, 13.448], [10.433, 0.871, 7.641], [6.603, 4.826, 8.437], [6.872, 6.848, 12.472], [10.237, 1.318, 6.086], [4.683, 3.679, 13.048], [9.482, 1.616, 13.742], [8.26, 1.259, 14.919], [1.411, 5.467, 11.062], [8.426, 7.992, 5.589], [3.708, 0.204, 9.801], [4.143, 3.879, 11.583], [3.906, 7.888, 7.995], [4.858, 9.555, 11.902], [9.047, 0.356, 5.462], [1.273, 0.52, 8.472], [5.052, 3.951, 6.616], [8.095, 9.594, 5.963], [8.754, 8.41, 8.528], [5.366, 4.16, 10.568], [3.896, 9.36, 10.672], [3.369, 1.761, 9.717], [2.573, 0.771, 5.932], [4.541, 2.48, 7.066], [5.128, 10.182, 6.096], [2.435, 8.911, 11.336], [9.732, 1.182, 12.186], [8.713, 9.034, 11.518], [8.092, 5.967, 13.239], [6.686, 4.928, 10.067], [7.605, 8.32, 12.426], [1.23, 5.713, 14.022], [2.922, 4.876, 11.165], [1.225, 6.265, 12.467], [2.347, 10.496, 7.367], [3.627, 2.354, 11.184], [4.578, 6.407, 7.846], [9.518, 3.603, 10.146], [0.235, 4.389, 10.867], [6.705, 6.328, 10.936], [9.562, 2.187, 10.93], [7.896, 7.128, 8.014], [5.435, 1.147, 6.778], [3.135, 2.264, 6.27], [9.962, 4.317, 7.058], [8.572, 0.086, 11.881], [4.354, 2.448, 8.673], [2.32, 7.533, 7.756], [6.473, 6.124, 6.088], [8.878, 5.3, 6.335], [1.109, 0.936, 5.251], [4.219, 8.259, 9.537], [0.96, 6.769, 8.232], [9.624, 3.639, 8.505], [4.681, 8.892, 6.981], [5.628, 5.337, 7.239], [1.839, 1.87, 9.196], [3.78, 10.468, 5.172], [10.28, 8.6, 11.618], [1.966, 6.828, 14.89], [0.87, 9.954, 9.602], [5.37, 4.742, 21.385], [6.625, 1.24, 22.966], [8.147, 2.965, 17.921], [5.61, 1.239, 19.256], [8.093, 4.744, 21.571], [5.371, 1.24, 21.384], [5.333, -0.509, 23.341], [2.942, 6.49, 18.182], [5.331, 6.496, 23.34], [7.072, 8.293, 17.536], [6.98, 1.209, 17.688], [4.253, 4.753, 17.682], [0.078, 2.992, 23.332], [9.209, 6.492, 21.859], [2.449, -0.158, 16.164], [9.462, 6.49, 19.562], [8.545, -0.147, 15.762], [3.123, -0.647, 18.024], [8.245, -0.462, 17.895], [6.627, 8.238, 22.966], [4.266, -0.572, 19.742], [2.845, 1.243, 21.58], [5.373, 8.237, 21.383], [9.208, 2.992, 21.858], [0.079, -0.509, 23.333], [6.787, -0.52, 19.437], [8.095, 8.241, 21.572], [1.442, 2.884, 19.332], [9.415, 7.866, 14.358], [3.957, 6.495, 21.87], [9.609, 1.276, 17.763], [7.774, 6.49, 23.389], [2.52, 2.992, 23.392], [4.232, 6.448, 19.734], [5.332, 2.994, 23.341], [2.125, 2.577, 16.425], [7.772, 2.992, 23.385], [1.37, 8.241, 22.966], [9.42, 3.024, 19.702], [0.078, 6.492, 23.333], [4.297, 8.185, 17.779], [1.787, 8.145, 17.681], [5.641, 4.718, 19.234], [4.257, 3.049, 19.755], [0.229, 1.27, 19.351], [0.121, 4.736, 21.376], [6.768, 6.516, 19.388], [1.371, 4.74, 22.965], [6.626, 4.742, 22.966], [1.492, 6.541, 19.608], [1.49, -0.321, 19.138], [4.056, 1.239, 17.912], [9.208, -0.507, 21.86], [2.843, 8.244, 21.58], [2.519, -0.507, 23.395], [2.844, 4.744, 21.579], [0.118, 1.24, 21.378], [7.774, -0.509, 23.388], [3.959, -0.507, 21.872], [9.474, -0.544, 19.676], [8.164, 6.462, 17.864], [0.341, 8.247, 19.2], [5.717, 8.258, 19.24], [3.959, 2.994, 21.869], [6.734, 2.964, 19.457], [2.965, 3.136, 18.057], [7.042, 4.713, 17.705], [0.12, 8.237, 21.378], [8.091, 1.241, 21.572], [1.372, 1.241, 22.964], [2.517, 6.492, 23.394], [0.305, 4.767, 19.221], [3.539, 7.824, 13.354], [10.124, 5.485, 14.548], [6.885, 0.905, 14.167], [0.17, 3.359, 15.694], [8.409, 2.607, 15.821], [3.56, 3.322, 14.894], [6.715, 9.052, 14.781], [9.576, 4.625, 17.615], [3.156, -0.214, 14.78], [2.124, 9.542, 13.938], [8.896, 6.463, 14.495], [0.659, 8.673, 15.644], [1.71, 4.206, 14.132], [1.743, 4.892, 17.77], [8.052, 6.305, 15.738], [3.548, 1.156, 14.238], [4.435, 9.419, 14.881], [5.253, 1.172, 12.741], [9.623, 8.276, 17.598]]}, "run_times": ["melt and quench of 2 cells with the learned potential PET-MAD, 64 runs (163 atoms): 2,156 to 5,299 s each on 4 vCPUs (AMD EPYC, Intel Xeon).", "r²SCAN relaxation, 128 runs (163 atoms): 114 to 1,486 s each on 16 vCPUs (AMD EPYC, Intel Xeon).", "HSE06 single point, 4 runs (163 atoms): 415 to 686 s each on 16 vCPUs (AMD EPYC, Intel Xeon)."]}